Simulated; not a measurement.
{"formula": "Cs2H4TeO6", "space_group": "C2/c", "property": "relaxed structure and formation energy", "method": {"name": "r²SCAN+rVV10", "program": "dft", "known_error": "On layered crystals in our tests, it missed measured formation enthalpies by 0.08 eV per atom and volumes by 1.9% on average. Its competing phases and elements may have used any of our builds. Put on one zero, their energies agreed within 0.13 meV per atom in nine of ten, but about one magnetic run in fifty ended in another state."}, "notes": ["A learned potential took the relaxation's first steps, and DFT finished it. No distortion of lower symmetry was looked for, except any that an order of spins or orbitals brings, so the crystal may be unstable against one.", "The values with spin–orbit coupling rest on a further run, with no atom moved. All the others leave it out.", "The hull is built from a list of measured and predicted phases of these elements, in the same method. Most of those were relaxed by a learned potential and then loosely by DFT, which in a few left the potential's cell as it was.", "The formation energy leaves out zero-point energy, which matters with so much hydrogen.", "A label such as Cs1 counts that element's sites, in the structure's order.", "The formation energy is relative to bcc Cs, H₂ molecules, trigonal Te and O₂ molecules.", "Our list of phases has no other structure of this formula, so none was compared.", "The gap in r²SCAN+rVV10 is typically 20 to 30% too narrow, by our tests."], "values": {"formation_energy_eV_per_atom": -1.384, "energy_above_hull_meV_per_atom": 0, "cohesive_energy_eV_per_atom": 3.73, "band_gap_eV": 3.59, "gap_is_direct": true, "least_direct_gap_eV": 3.59, "density_g_per_cm3": 4.16, "volume_Å3_per_atom": 15.17, "magnetic_order": "none", "formation_energy_with_spin_orbit_eV_per_atom": -1.379, "band_gap_with_spin_orbit_eV": 3.6, "least_direct_gap_with_spin_orbit_eV": 3.6, "dimensions_of_bonding": 2, "is_polar": false, "nearest_neighbours_Å": {"H–O": 1.0, "Te–O": 1.87, "Cs–O": 3.0}, "neighbours": {"Cs1": "8 O (6 at 3.00 to 3.14 and 2 at 3.74 Å)", "Cs2": "6 O (2 at 3.04, 2 at 3.05 and 2 at 3.12 Å) [2 more O at 3.96 Å]", "H1 and H2": "1 O at 1.00 Å, facing 1 O at 1.67 to 1.68 Å (O–H···O 165 to 166°)", "Te": "6 O (2 at 1.87 and 4 at 1.98 Å) [TeO₆ octahedron, angles 85 to 95°]", "O1": "1 H at 1.00 Å, 1 Te at 1.98 Å and 2 Cs at 3.05 and 3.06 Å", "O2": "2 H at 1.67 and 1.68 Å (bonded to other atoms), 1 Te at 1.87 Å and 2 Cs at 3.00 and 3.04 Å", "O3": "1 H at 1.00 Å, 1 Te at 1.98 Å and 3 Cs (1 at 3.12, 1 at 3.14 and 1 at 3.74 Å)"}, "shortest_distances_of_other_pairs_Å": {"Cs–Te": 3.98}, "lowest_mixture_of_other_formulas": [{"formula": "Cs4H4Te2O10·10H2O", "space_group": "P-1", "share_of_atoms": 0.641, "formation_energy_eV_per_atom": -1.249, "structure_is_by_analogy": true}, {"formula": "Cs2TeO4", "space_group": "Pnma", "share_of_atoms": 0.359, "formation_energy_eV_per_atom": -1.583, "structure_is_from": "the Materials Project"}], "energy_above_that_mixture_meV_per_atom": -15}, "structure": {"cell": {"a": 7.248, "b": 12.221, "c": 9.012, "beta": 98.9}, "sites": [["Cs", "4e", 0, 0.1347, 0.25], ["Cs", "4e", 0, 0.8052, 0.25], ["H", "8f", 0.0396, 0.3779, 0.0262], ["H", "8f", 0.2028, 0.4569, 0.4876], ["Te", "4e", 0, 0.4793, 0.25], ["O", "8f", 0.0923, 0.3596, 0.1324], ["O", "8f", 0.0991, 0.4168, 0.6315], ["O", "8f", 0.2406, 0.4688, 0.3866]], "relaxed_in": "r²SCAN+rVV10", "before_relaxation": {"source": "a guess, made by putting other elements into another crystal's structure, and relaxing or resizing it with learned potentials", "space_group": "C2/c", "cell": {"a": 7.224, "b": 12.51, "c": 9.118, "beta": 95.8}, "sites": [["Cs", "4e", 0, 0.1351, 0.25], ["Cs", "4e", 0, 0.8001, 0.25], ["H", "8f", 0.0451, 0.3793, 0.0282], ["H", "8f", 0.1993, 0.4564, 0.4791], ["Te", "4e", 0, 0.479, 0.25], ["O", "8f", 0.0944, 0.3604, 0.1304], ["O", "8f", 0.1007, 0.4194, 0.6279], ["O", "8f", 0.2388, 0.467, 0.3777]]}}, "notes_on_the_results": {"notes": ["The strongest bonds, judged by their lengths, form layers, and the shortest contact between those is H–O at 1.67 Å. Between atoms other than H it is O–O at 2.65 Å.", "The relaxed crystal is itself among the listed phases, one built by analogy with a form of Na₂H₄TeO₆.", "No moments survive from a start with parallel spins.", "The band gap is direct, at Γ. The valence bands are as high at a point near k = (0.06, 0.06, 0.28), to within 0.01 eV. Here k is in the reciprocal axes of the conventional cell."]}, "run_times": {"relaxation_and_ground_state": ["The learned potential PET-MAD, first guess at the structure, which DFT may not use (26 atoms): 16 s on 4 vCPUs (AMD EPYC).", "r²SCAN+rVV10 single point, 2 runs (26 atoms): 12 s (24 k-points, spin-polarised) and 13 s (96 k-points) on 16 vCPUs (Intel Xeon).", "r²SCAN+rVV10 single point (26 atoms, 18 k-points): 16 s on 4 vCPUs (Intel Xeon).", "r²SCAN+rVV10 relaxation (26 atoms, 24 k-points, 7 steps): 17 s on 16 vCPUs (Intel Xeon).", "r²SCAN+rVV10 single point with band energies, 2 runs (26 atoms, 24 k-points): 8 s (bands at 23 k-points) and 13 s (bands at 48 k-points) on 16 vCPUs (Intel Xeon).", "r²SCAN+rVV10+SOC single point with band energies (26 atoms, 18 k-points, bands at 10 k-points): 25 s on 16 vCPUs (Intel Xeon).", "Together these used 26 vCPU-minutes."]}}